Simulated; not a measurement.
{"formula": "Ba3AgO", "space_group": "C2/m", "property": "optical response and colour of a metal", "method": {"name": "r²SCAN+rVV10", "program": "dft", "known_error": "In our tests on 21 metals, its reflectance near 633 nm missed the measured one by 4 percentage points in the median, but by 19 to 28 in copper, TiN and AuAl₂, and in an earlier test by 38 in VN."}, "notes": ["The spectrum is that of independent particles, without local fields or spin–orbit coupling. The free electrons' damping isn't calculated, but taken as 0.1 eV. The transitions between bands are smeared by 0.1 eV, and their lifetimes, which would smooth peaks and dips, are left out.", "A reflectance is a flat surface's at normal incidence, and the colour is that of its mirror reflection in daylight. They and ε are means over polarisations. The film is free-standing and has that mean ε, and the sunlight is AM1.5G. The sphere is far smaller than the wavelength, and a value for a range is a mean over photon energy. The dip is the lowest clear local minimum from 390 to 750 nm, and its place is only rough.", "r²SCAN+rVV10 puts the filled d bands of Ag too high, so any transitions from them begin too low, in a true metal by some tenths of an eV.", "The lowest plasmon is taken as the first energy at which ε₁ rises through zero with an ε₂ under 2, or under 5 if that zero is sharp. The strongest peak of energy loss can lie far higher."], "values": {"unscreened_plasma_energy_of_free_electrons_eV": 1.89, "least_unscreened_plasma_energy_over_polarisations_eV": 1.61, "polarisation_of_plasmon_and_onset": "in the direction in which the crystal conducts best", "lowest_plasmon_eV": 3.46, "interband_onset_eV": null, "width_of_clear_window_above_plasmon_eV": 0.0, "reflectance_percent": {"450 nm": 31, "550 nm": 35, "633 nm": 49, "650 nm": 50}, "permittivity_at_633_nm": {"ε1": -3.0, "ε2": 6.0}, "dip_in_reflectance": {"wavelength_nm": 500, "reflectance_percent": 27}, "interband_ε2": {"0.5 eV": 32, "0.75 eV": 30, "1 eV": 19, "1.25 eV": 12, "1.5 eV": 11, "2 eV": 5.6, "3 eV": 4.1, "5 eV": 3.5}, "plasmonic_quality_−ε1/ε2_at_633_nm": 0.49, "colour_CIELAB": {"L*": 67, "a*": 13, "b*": 8, "C*": 15}, "sunlight_absorbed_by_an_opaque_piece_percent": 53, "daylight_through_a_10_nm_film_percent": 64, "width_of_hyperbolic_range_eV": 0.0, "absorption_of_a_small_sphere_in_water_um2_per_um3": {"400 to 700 nm": 40, "700 to 1350 nm": 13}, "mean_interband_ε2_from_800_to_2500_nm": 20}, "structure": {"cell": {"a": 14.261, "b": 10.695, "c": 4.922, "beta": 90.84}, "sites": [["Ba", "4i", 0.1068, 0, 0.7944], ["Ba", "8j", 0.1168, 0.3072, 0.2219], ["Ag", "4i", 0.2813, 0, 0.2598], ["O", "4g", 0, 0.1635, 0]], "relaxed_in": "r²SCAN+rVV10", "starting_structure": "a calculated one from the Alexandria database"}, "ground_state": {"method": "r²SCAN+rVV10", "program": "dft", "energy_above_hull_meV_per_atom": 107, "magnetic_order": "none"}, "notes_on_the_results": {"notes": ["The free electrons' plasma energy is 1.89 eV (2.0 along b, 2.0 at 28° from c and 1.6 at 27° from a). The plasmon is given for light polarised in the direction in which the crystal conducts best. That polarisation's ε₁ first rises through zero at 2.53 eV, but with an ε₂ of 3.8 that is too damped to count as a plasmon. With such a loss a zero counts only if its width is under a fifth of its energy, and this one's width is 1.73 eV. The lowest zero that is sharp, or has little loss, is the plasmon at 3.46 eV.", "Up to 8 eV, the mean ε₂ of the transitions between bands has local peaks of 4.9 at 2.7 eV and 3.9 at 5.2 eV. For light polarised in the direction in which the crystal conducts best, the ε₂ of the transitions between bands is already over 1 at 0.3 eV, the lowest energy that is looked at, so no onset is given. It is over 1 at the plasmon, so no clear window, in which it would stay under 1, opens there.", "At 633 nm, depending on the polarisation, the reflectance runs from 47 to 51%, a contrast of 4 points.", "Between 0.5 and 5 eV, a small sphere of it in water absorbs with its most prominent peak at 3.08 eV, where its cross-section for each volume is 55 μm² per μm³ and ε is −1.1 + 3.0i for the polarisation that absorbs most. The sphere's plasmon needs ε₁ near −3.5 and a small ε₂.", "From 2.20 eV to 2.94 eV, ε₁ is negative for one polarisation and positive for another, and that is the widest of several such stretches. But to count as hyperbolic it has to be larger in size than ε₂ in both, and no such range is 0.05 eV wide. Within that stretch it comes nearest at 2.36 eV, where ε is −1.7 + 3.6i along b and 1.5 + 3.1i at 21° from c."]}, "run_times": {"this_property": ["r²SCAN+rVV10 single point with independent-particle optics (10 atoms, 168 k-points, 84-point k-mesh for the optics, 185 bands, k·p interpolation between the k-points): 65 s on 16 vCPUs (Intel Xeon)."]}}